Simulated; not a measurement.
{"series": "Exchange of F in MoO2F2 with a co-reactant, in the gas", "what_changes": "the co-reactant", "about": "These values are gathered from the members' own records, and the series may have further members that aren't given here. A pair of members is compared in the methods that have both. The methods disagree on it if two put it in opposite orders, each by more than any stated margin, and it's otherwise too close to tell if one is within that margin. Signs are counted likewise. A percentage is null where the mean size is within the margin. Agreement between methods doesn't show that they're right.", "quantities": [{"quantity": "the reaction's enthalpy at 298 K, in kJ/mol", "methods_and_checks": ["Single points, in Gaussian bases, on PBE0-D3(BJ) structures, with shared vibrational and spin–orbit terms. CCSD(T) is in a triple-zeta basis, with MP2's correction to quadruple zeta. A member may never have been made. The check that follows covers only the members that are marked as within it. On 30 measured exchange enthalpies (nearly all the mean, per ligand, of replacing all of a centre's halides, methyls or hydrides with HF or water), ωB97M-V is off by a mean of 5 kJ/mol (11%), and passes the marks that were set beforehand."], "members": [{"member": "H2, which leaves H on the centre and gives H–F", "ωB97M-V": 113.9, "PBE0-D3(BJ)": 113.4, "r²SCAN-D4": 136.3, "ωB97M(2)": 116.3, "CCSD(T)": 105.7}, {"member": "SiH4, which leaves H on the centre and gives SiH3–F", "ωB97M-V": 3.7, "PBE0-D3(BJ)": 13.3, "r²SCAN-D4": 22.1, "ωB97M(2)": 6.8, "CCSD(T)": -5.9}, {"member": "NH3, which leaves NH2 on the centre and gives H–F", "ωB97M-V": 42.0, "PBE0-D3(BJ)": 36.7, "r²SCAN-D4": 47.7, "ωB97M(2)": 42.9, "CCSD(T)": 32.7}], "agreement": {"margin": 4.0, "all methods": {"on_each_member's_sign": {"agree": 2, "disagree": 1}, "on_each_pair's_order": {"agree": 3, "disagree": 0}}, "PBE0-D3(BJ) against ωB97M-V": {"on_each_member's_sign": {"agree": 2, "disagree": 0, "too_close_to_tell": 1}, "on_each_pair's_order": {"agree": 3, "disagree": 0}, "mean_difference": 1.27, "mean_absolute_difference_as_percent_of_the_mean_size": 9.6, "mean_absolute_difference_in_changes_between_members_as_percent_of_their_mean_size": 13.5}, "r²SCAN-D4 against ωB97M-V": {"on_each_member's_sign": {"agree": 2, "disagree": 0, "too_close_to_tell": 1}, "on_each_pair's_order": {"agree": 3, "disagree": 0}, "mean_difference": 15.5, "mean_absolute_difference_as_percent_of_the_mean_size": 29.1, "mean_absolute_difference_in_changes_between_members_as_percent_of_their_mean_size": 15.2}, "ωB97M(2) against ωB97M-V": {"on_each_member's_sign": {"agree": 2, "disagree": 0, "too_close_to_tell": 1}, "on_each_pair's_order": {"agree": 3, "disagree": 0}, "mean_difference": 2.13, "mean_absolute_difference_as_percent_of_the_mean_size": 4.0, "mean_absolute_difference_in_changes_between_members_as_percent_of_their_mean_size": 2.0}, "CCSD(T) against ωB97M-V": {"on_each_member's_sign": {"agree": 2, "disagree": 0, "too_close_to_tell": 1}, "on_each_pair's_order": {"agree": 3, "disagree": 0}, "mean_difference": -9.03, "mean_absolute_difference_as_percent_of_the_mean_size": 17.0, "mean_absolute_difference_in_changes_between_members_as_percent_of_their_mean_size": 1.3}}}, {"quantity": "the saddle point's enthalpy over the separate reactants at 298 K, in kJ/mol", "methods_and_checks": ["Single points, in Gaussian bases, on PBE0-D3(BJ) structures, with shared vibrational and spin–orbit terms. CCSD(T) is in a triple-zeta basis, with MP2's correction to quadruple zeta. A member may never have been made. The check that follows covers only the members that are marked as within it. A check on 9 measured activation energies (of β-hydride elimination from alkyls of B, Al and Ga, and of the decay of SiH4, Si2H6 and GeH4) missed its marks, as only 5 gave a saddle in PBE0. With ωB97M-V added for such saddles, 9 of the same cases give one, and ωB97M-V is off by a mean of 10 kJ/mol (6.3%), and most on Si2H6, whose saddle lies under its products. Its changes between like molecules are 83% off, and too few are clear for a verdict. Any complex of the two reactants isn't calculated here. Where a Lewis acid meets a base such as NH3 or H2O, the barrier from their complex can be higher by 100 kJ/mol or more."], "members": [{"member": "H2, which leaves H on the centre and gives H–F", "ωB97M-V": 159.2, "PBE0-D3(BJ)": 150.0, "r²SCAN-D4": 152.4, "ωB97M(2)": 157.6, "CCSD(T)": 157.7}, {"member": "SiH4, which leaves H on the centre and gives SiH3–F", "ωB97M-V": 67.1, "PBE0-D3(BJ)": 64.6, "r²SCAN-D4": 65.8, "ωB97M(2)": 64.5, "CCSD(T)": 60.4}, {"member": "NH3, which leaves NH2 on the centre and gives H–F", "ωB97M-V": 42.2, "PBE0-D3(BJ)": 35.6, "r²SCAN-D4": 37.1, "ωB97M(2)": 39.8, "CCSD(T)": 34.1}], "agreement": {"margin": 4.0, "all methods": {"on_each_member's_sign": {"agree": 3, "disagree": 0}, "on_each_pair's_order": {"agree": 3, "disagree": 0}}, "PBE0-D3(BJ) against ωB97M-V": {"on_each_member's_sign": {"agree": 3, "disagree": 0}, "on_each_pair's_order": {"agree": 3, "disagree": 0}, "mean_difference": -6.1, "mean_absolute_difference_as_percent_of_the_mean_size": 6.8, "mean_absolute_difference_in_changes_between_members_as_percent_of_their_mean_size": 5.7}, "r²SCAN-D4 against ωB97M-V": {"on_each_member's_sign": {"agree": 3, "disagree": 0}, "on_each_pair's_order": {"agree": 3, "disagree": 0}, "mean_difference": -4.4, "mean_absolute_difference_as_percent_of_the_mean_size": 4.9, "mean_absolute_difference_in_changes_between_members_as_percent_of_their_mean_size": 4.7}, "ωB97M(2) against ωB97M-V": {"on_each_member's_sign": {"agree": 3, "disagree": 0}, "on_each_pair's_order": {"agree": 3, "disagree": 0}, "mean_difference": -2.2, "mean_absolute_difference_as_percent_of_the_mean_size": 2.5, "mean_absolute_difference_in_changes_between_members_as_percent_of_their_mean_size": 0.9}, "CCSD(T) against ωB97M-V": {"on_each_member's_sign": {"agree": 3, "disagree": 0}, "on_each_pair's_order": {"agree": 3, "disagree": 0}, "mean_difference": -5.43, "mean_absolute_difference_as_percent_of_the_mean_size": 6.1, "mean_absolute_difference_in_changes_between_members_as_percent_of_their_mean_size": 5.6}}}]}